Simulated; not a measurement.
{"series": "A free film of a compound in the phase monoclinic (P2₁/c) with (-111) faces, 5 layers of cations thick, at its crystal's own lattice, with 4 × (O added as a peroxide) on each face of the cell", "what_changes": "the compound", "about": "These values are gathered from the members' own records, and the series may have further members that aren't given here. A pair of members is compared in the methods that have both. The methods disagree on it if two put it in opposite orders, each by more than any stated margin, and it's otherwise too close to tell if one is within that margin. Signs are counted likewise. A percentage is null where the mean size is within the margin. Agreement between methods doesn't show that they're right.", "quantities": [{"quantity": "the mean surface energy of its two faces, against free O2 at 0 K, in J/m²", "methods_and_checks": ["Single points, in VASP unless another code is named, on r²SCAN+rVV10 structures that the learned potential PET-MAD searched, at 0 K with static nuclei. One-shot HSE06 is HSE06's energy and levels on r²SCAN+rVV10's orbitals, without self-consistency. It hasn't been checked against measurements. A search with twice the effort, from another seed, found a lower form, by over 0.02 J/m², in 3 of 34 films with an ending or moved ions that keep their phase. The largest gain was 0.09 J/m², or 8% of their mean surface energy. The records give the forms so found, but a film with no such start may have missed as much."], "members": [{"member": "HfO2", "r²SCAN+rVV10": 2.376, "r²SCAN": 2.309, "PBEsol": 1.986, "LDA": 1.737, "one-shot HSE06": 2.399}, {"member": "ZrO2", "note": "A triplet of the film was tried, and didn't converge.", "r²SCAN+rVV10": 2.147, "r²SCAN": 2.086, "PBEsol": 1.753, "LDA": 1.52, "one-shot HSE06": 2.175}, {"member": "Hf0.5Zr0.5O2", "r²SCAN+rVV10": 2.252, "r²SCAN": 2.187, "PBEsol": 1.857, "LDA": 1.616, "one-shot HSE06": 2.276}], "agreement": {"margin": 0.02, "all methods": {"on_each_member's_sign": {"agree": 3, "disagree": 0}, "on_each_pair's_order": {"agree": 3, "disagree": 0}}, "r²SCAN against r²SCAN+rVV10": {"on_each_member's_sign": {"agree": 3, "disagree": 0}, "on_each_pair's_order": {"agree": 3, "disagree": 0}, "mean_difference": -0.0643, "mean_absolute_difference_as_percent_of_the_mean_size": 2.8, "mean_absolute_difference_in_changes_between_members_as_percent_of_their_mean_size": 2.6}, "PBEsol against r²SCAN+rVV10": {"on_each_member's_sign": {"agree": 3, "disagree": 0}, "on_each_pair's_order": {"agree": 3, "disagree": 0}, "mean_difference": -0.393, "mean_absolute_difference_as_percent_of_the_mean_size": 17.4, "mean_absolute_difference_in_changes_between_members_as_percent_of_their_mean_size": 2.2}, "LDA against r²SCAN+rVV10": {"on_each_member's_sign": {"agree": 3, "disagree": 0}, "on_each_pair's_order": {"agree": 3, "disagree": 0}, "mean_difference": -0.634, "mean_absolute_difference_as_percent_of_the_mean_size": 28.1, "mean_absolute_difference_in_changes_between_members_as_percent_of_their_mean_size": 5.2}, "one-shot HSE06 against r²SCAN+rVV10": {"on_each_member's_sign": {"agree": 3, "disagree": 0}, "on_each_pair's_order": {"agree": 3, "disagree": 0}, "mean_difference": 0.025, "mean_absolute_difference_as_percent_of_the_mean_size": 1.1, "mean_absolute_difference_in_changes_between_members_as_percent_of_their_mean_size": 2.2}}}, {"quantity": "the film's energy over the compound's usual crystal, against free O2 at 0 K, in meV per cation", "methods_and_checks": ["Single points, in VASP unless another code is named, on r²SCAN+rVV10 structures that the learned potential PET-MAD searched, at 0 K with static nuclei. One-shot HSE06 is HSE06's energy and levels on r²SCAN+rVV10's orbitals, without self-consistency. It hasn't been checked against measurements. A search with twice the effort, from another seed, found a lower form, by over 0.02 J/m², in 3 of 34 films with an ending or moved ions that keep their phase. The largest gain was 0.09 J/m², or 8% of their mean surface energy. The records give the forms so found, but a film with no such start may have missed as much."], "members": [{"member": "HfO2", "r²SCAN+rVV10": 646.1, "r²SCAN": 627.8, "PBEsol": 539.8, "LDA": 472.2, "one-shot HSE06": 652.2}, {"member": "ZrO2", "note": "A triplet of the film was tried, and didn't converge.", "r²SCAN+rVV10": 594.7, "r²SCAN": 577.8, "PBEsol": 485.6, "LDA": 421.2, "one-shot HSE06": 602.6}, {"member": "Hf0.5Zr0.5O2", "r²SCAN+rVV10": 617.9, "r²SCAN": 600.2, "PBEsol": 509.6, "LDA": 443.3, "one-shot HSE06": 624.7}], "agreement": {"margin": 3.0, "all methods": {"on_each_member's_sign": {"agree": 3, "disagree": 0}, "on_each_pair's_order": {"agree": 3, "disagree": 0}}, "r²SCAN against r²SCAN+rVV10": {"on_each_member's_sign": {"agree": 3, "disagree": 0}, "on_each_pair's_order": {"agree": 3, "disagree": 0}, "mean_difference": -17.6, "mean_absolute_difference_as_percent_of_the_mean_size": 2.8, "mean_absolute_difference_in_changes_between_members_as_percent_of_their_mean_size": 2.7}, "PBEsol against r²SCAN+rVV10": {"on_each_member's_sign": {"agree": 3, "disagree": 0}, "on_each_pair's_order": {"agree": 3, "disagree": 0}, "mean_difference": -108.0, "mean_absolute_difference_as_percent_of_the_mean_size": 17.4, "mean_absolute_difference_in_changes_between_members_as_percent_of_their_mean_size": 5.4}, "LDA against r²SCAN+rVV10": {"on_each_member's_sign": {"agree": 3, "disagree": 0}, "on_each_pair's_order": {"agree": 3, "disagree": 0}, "mean_difference": -174.0, "mean_absolute_difference_as_percent_of_the_mean_size": 28.1, "mean_absolute_difference_in_changes_between_members_as_percent_of_their_mean_size": 2.1}, "one-shot HSE06 against r²SCAN+rVV10": {"on_each_member's_sign": {"agree": 3, "disagree": 0}, "on_each_pair's_order": {"agree": 3, "disagree": 0}, "mean_difference": 6.93, "mean_absolute_difference_as_percent_of_the_mean_size": 1.1, "mean_absolute_difference_in_changes_between_members_as_percent_of_their_mean_size": 3.5}}}, {"quantity": "the film's gap, in eV", "methods_and_checks": ["Single points, in VASP unless another code is named, on r²SCAN+rVV10 structures that the learned potential PET-MAD searched, at 0 K with static nuclei. One-shot HSE06 is HSE06's energy and levels on r²SCAN+rVV10's orbitals, without self-consistency. The crystals' ionisation energies in HSE06, one-shot or self-consistent, against 9 from photoemission on oxides and GaN: 7% off on average (our mark is 10%), and 3 are too large in size; the changes between them are 71% off (mark 50%), and 24 of 27 go the right way. This missed our marks. A search with twice the effort, from another seed, found a lower form, by over 0.02 J/m², in 3 of 34 films with an ending or moved ions that keep their phase. The largest gain was 0.09 J/m², or 8% of their mean surface energy. The records give the forms so found, but a film with no such start may have missed as much. One-shot gaps are wider than self-consistent ones by 10% in TiO2, 32% in CeO2, and within 5% of them in our other compounds that had both."], "members": [{"member": "HfO2", "r²SCAN+rVV10": 2.76, "one-shot HSE06": 4.48}, {"member": "ZrO2", "note": "A triplet of the film was tried, and didn't converge.", "r²SCAN+rVV10": 2.79, "one-shot HSE06": 4.15}, {"member": "Hf0.5Zr0.5O2", "r²SCAN+rVV10": 2.85, "one-shot HSE06": 4.41}], "agreement": {"margin": 0.05, "one-shot HSE06 against r²SCAN+rVV10": {"on_each_member's_sign": {"agree": 3, "disagree": 0}, "on_each_pair's_order": {"agree": 1, "disagree": 1, "too_close_to_tell": 1}, "mean_difference": 1.55, "mean_absolute_difference_as_percent_of_the_mean_size": 55.2, "mean_absolute_difference_in_changes_between_members_as_percent_of_their_mean_size": 400.0}}}, {"quantity": "the crystal's ionisation energy through the film's faces, as their mean, in eV", "methods_and_checks": ["Single points, in VASP unless another code is named, on r²SCAN+rVV10 structures that the learned potential PET-MAD searched, at 0 K with static nuclei. One-shot HSE06 is HSE06's energy and levels on r²SCAN+rVV10's orbitals, without self-consistency. The crystals' ionisation energies in HSE06, one-shot or self-consistent, against 9 from photoemission on oxides and GaN: 7% off on average (our mark is 10%), and 3 are too large in size; the changes between them are 71% off (mark 50%), and 24 of 27 go the right way. This missed our marks. A search with twice the effort, from another seed, found a lower form, by over 0.02 J/m², in 3 of 34 films with an ending or moved ions that keep their phase. The largest gain was 0.09 J/m², or 8% of their mean surface energy. The records give the forms so found, but a film with no such start may have missed as much. One-shot gaps are wider than self-consistent ones by 10% in TiO2, 32% in CeO2, and within 5% of them in our other compounds that had both."], "members": [{"member": "HfO2", "r²SCAN+rVV10": 8.95, "one-shot HSE06": 9.69}, {"member": "ZrO2", "note": "A triplet of the film was tried, and didn't converge.", "r²SCAN+rVV10": 8.81, "one-shot HSE06": 9.54}, {"member": "Hf0.5Zr0.5O2", "r²SCAN+rVV10": 8.87, "one-shot HSE06": 9.6}], "agreement": {"margin": 0.05, "one-shot HSE06 against r²SCAN+rVV10": {"on_each_member's_sign": {"agree": 3, "disagree": 0}, "on_each_pair's_order": {"agree": 3, "disagree": 0}, "mean_difference": 0.733, "mean_absolute_difference_as_percent_of_the_mean_size": 8.3, "mean_absolute_difference_in_changes_between_members_as_percent_of_their_mean_size": 7.1}}}, {"quantity": "the energy of the change from the bare film, against free O2 at 0 K, in eV for each (O added as a peroxide)", "methods_and_checks": ["Single points, in VASP unless another code is named, on r²SCAN+rVV10 structures that the learned potential PET-MAD searched, at 0 K with static nuclei. One-shot HSE06 is HSE06's energy and levels on r²SCAN+rVV10's orbitals, without self-consistency. It hasn't been checked against measurements. A search with twice the effort, from another seed, found a lower form, by over 0.02 J/m², in 3 of 34 films with an ending or moved ions that keep their phase. The largest gain was 0.09 J/m², or 8% of their mean surface energy. The records give the forms so found, but a film with no such start may have missed as much."], "members": [{"member": "HfO2", "r²SCAN+rVV10": 0.592, "r²SCAN": 0.711, "PBEsol": 0.549, "LDA": 0.231, "one-shot HSE06": 0.862}, {"member": "ZrO2", "note": "A triplet of the film was tried, and didn't converge.", "r²SCAN+rVV10": 0.543, "r²SCAN": 0.655, "PBEsol": 0.465, "LDA": 0.157, "one-shot HSE06": 0.784}, {"member": "Hf0.5Zr0.5O2", "r²SCAN+rVV10": 0.565, "r²SCAN": 0.68, "PBEsol": 0.501, "LDA": 0.188, "one-shot HSE06": 0.819}], "agreement": {"margin": 0.03, "all methods": {"on_each_member's_sign": {"agree": 3, "disagree": 0}, "on_each_pair's_order": {"agree": 1, "disagree": 0, "too_close_to_tell": 2}}, "r²SCAN against r²SCAN+rVV10": {"on_each_member's_sign": {"agree": 3, "disagree": 0}, "on_each_pair's_order": {"agree": 1, "disagree": 0, "too_close_to_tell": 2}, "mean_difference": 0.115, "mean_absolute_difference_as_percent_of_the_mean_size": 20.4, "mean_absolute_difference_in_changes_between_members_as_percent_of_their_mean_size": 14.3}, "PBEsol against r²SCAN+rVV10": {"on_each_member's_sign": {"agree": 3, "disagree": 0}, "on_each_pair's_order": {"agree": 1, "disagree": 0, "too_close_to_tell": 2}, "mean_difference": -0.0617, "mean_absolute_difference_as_percent_of_the_mean_size": 10.9, "mean_absolute_difference_in_changes_between_members_as_percent_of_their_mean_size": 71.4}, "LDA against r²SCAN+rVV10": {"on_each_member's_sign": {"agree": 3, "disagree": 0}, "on_each_pair's_order": {"agree": 1, "disagree": 0, "too_close_to_tell": 2}, "mean_difference": -0.375, "mean_absolute_difference_as_percent_of_the_mean_size": 66.1, "mean_absolute_difference_in_changes_between_members_as_percent_of_their_mean_size": 51.0}, "one-shot HSE06 against r²SCAN+rVV10": {"on_each_member's_sign": {"agree": 3, "disagree": 0}, "on_each_pair's_order": {"agree": 1, "disagree": 0, "too_close_to_tell": 2}, "mean_difference": 0.255, "mean_absolute_difference_as_percent_of_the_mean_size": 45.0, "mean_absolute_difference_in_changes_between_members_as_percent_of_their_mean_size": 59.2}}}, {"quantity": "the mean surface stress, in N/m", "methods_and_checks": ["Single points, in VASP unless another code is named, on r²SCAN+rVV10 structures that the learned potential PET-MAD searched, at 0 K with static nuclei. One-shot HSE06 is HSE06's energy and levels on r²SCAN+rVV10's orbitals, without self-consistency. It hasn't been checked against measurements. A search with twice the effort, from another seed, found a lower form, by over 0.02 J/m², in 3 of 34 films with an ending or moved ions that keep their phase. The largest gain was 0.09 J/m², or 8% of their mean surface energy. The records give the forms so found, but a film with no such start may have missed as much."], "members": [{"member": "HfO2", "r²SCAN+rVV10": -1.93}, {"member": "ZrO2", "note": "A triplet of the film was tried, and didn't converge.", "r²SCAN+rVV10": -1.75}, {"member": "Hf0.5Zr0.5O2", "r²SCAN+rVV10": -1.89}]}]}